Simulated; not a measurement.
{"formula": "SrCu2GeS4", "space_group": "P3_221", "property": "point defect", "of": {"defect": "Al on Ge's site"}, "method": {"name": "HSE06 supercell at one k-point, with the atoms held where r²SCAN left them after a search in PBEsol, and corrected for its size", "program": "VASP 6.6.1, with our DFT code for the band gap and the permittivities, and pydefect 0.10.1 for the correction", "known_error": "Only two deep acceptors' levels were checked, which were 0.06 and 0.13 eV deeper than measured."}, "notes": ["Charges from +1 to −1 were calculated, in a supercell of 72 atoms whose images lie 10.6 Å apart. There, at one mean-value k-point, away from Γ, VASP relaxed nine defect structures with PBEsol, and then, with r²SCAN, the best at each charge that the defect held. A relaxation stops, often at its first step in the second functional, once it is predicted to gain under 4 meV more in the first or 8 meV in the second, and that gain is counted. One that runs out of steps may have up to 50 meV left. The size correction (after Kumagai and Oba) uses a static permittivity of 10.7 to 11.0 by axis.", "Only the nearest neighbours are listed, so longer bonds may be left out.", "The remaining notes are on the crystal's structure and ground state.", "r²SCAN puts Cu's and Ag's filled d levels too high, so such a compound's gap is typically 0.6 to 1.1 eV too narrow, and can close."], "caution": "Some of these results are doubtful; see the notes after them.", "structure": {"cell": {"a": 6.138, "c": 15.208}, "sites": [["Sr", "3a", 0.4454, 0, "2/3"], ["Cu", "6c", 0.0752, 0.4237, 0.5782], ["Ge", "3b", 0.2854, 0, "1/6"], ["S", "6c", 0.0371, 0.5277, 0.948], ["S", "6c", 0.1022, 0.7674, 0.5022]], "relaxed_in": "r²SCAN", "starting_structure": "a measured one from the Crystallography Open Database"}, "values": {"host_band_gap_eV": 2.39, "stable_charges": [0, -1], "transition_levels": [{"charges": "0/-1", "above_valence_band_eV": null, "below_conduction_band_eV": null}]}, "ground_state": {"method": "r²SCAN", "program": "our DFT code", "energy_above_hull_meV_per_atom": 0, "magnetic_order": "none"}, "notes_on_the_results": {"notes": ["VASP then ran HSE06 on three of the defect's structures and on the perfect cell, with the atoms held. Those are the states that were stable in r²SCAN or might become so, and the hybrid hasn't tested any other charge. The valence-band top is the perfect cell's highest level, moved by r²SCAN's step from its k-point to the true top, and the gap of 2.4 eV is HSE06's by our DFT code.", "A carrier is widely spread in the hybrid. In so small a cell its exchange with itself and the size correction then make its level too deep, so that isn't settled. In our tests such acceptors came out 0.15 to 0.35 eV deeper than measured.", "As the Fermi level rises through the gap, the defect's charge goes from 0 to −1. (0/−1) isn't settled, and came out 0.18 eV above the valence-band top and 2.20 eV below the conduction-band bottom. No positive state was found to be stable in the gap (though the crossing (+1/0) lies only 0.49 eV inside the valence band).", "Counting from the valence-band top, the study from r²SCAN's energies, in the same gap, has (0/−1) shallow, about 0.081 eV from the valence-band top by a hydrogen-like model.", "At a charge of −1, it has 4 S at 2.23 Å, where Ge had 4 S at 2.23 Å. At a charge of 0, with one unpaired electron and 46% of the atoms' spin on seven Cu and one S, it has 4 S at 2.23 Å, where Ge had 4 S at 2.23 Å.", "At a charge of 0 a carrier has a wide orbital, which in so small a cell gains up to 0.09 eV too much by exchange with itself, so it may be bound that much less.", "The remaining notes are on the crystal's structure and ground state.", "The crystal's relaxation began in space group P3_2 with 24 atoms in the primitive cell, and ended within 0.03 Å of the higher symmetry of space group P3_221.", "An estimate puts this formula's other structure higher. It rests on a stored DFT result in ABINIT's r²SCAN, shifted by a fit to the scale of our DFT code's r²SCAN. Only the shift depends on a structure that a learned potential relaxed."]}, "run_times": {"this_property": ["Our DFT code, r²SCAN single point, 2 runs (24 atoms): 23 s (72 k-points) and 28 s (32 k-points) on 4 vCPUs.", "Our DFT code, HSE06 single point with band energies (24 atoms, 32 k-points, bands at 4 k-points): 4.4 min on 16 vCPUs (AMD EPYC).", "Our DFT code, r²SCAN single point with band energies (24 atoms, 50 k-points, bands at 4 k-points): 16 s on 16 vCPUs (AMD EPYC).", "Our DFT code, r²SCAN DFPT Γ-point phonons, permittivity and Born charges with their ground state (24 atoms, 36 k-points, further k-points of its own for the field's response): 4.0 min on 16 vCPUs (Intel Xeon).", "pydefect, finite-size charge corrections, 12 runs: 2 to 3 s each on 4 vCPUs, summing to 29 s.", "Its runs, timed or not, include those on the perfect crystal, and the semilocal search for the defect's structures."]}}